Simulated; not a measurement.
{"formula": "Ca2MgCl6", "space_group": "C2/m", "property": "spin–orbit splittings at the band edges", "method": {"name": "r²SCAN with spin–orbit coupling", "program": "dft", "known_error": "In our tests on 11 semiconductors with no atom heavier than tellurium, r²SCAN's split-off energies were typically 5% under the measured ones (in Carrier and Wei, arXiv:cond-mat/0403409), while its gaps are usually too narrow, and its spin splittings have had only one test against measurement (Sakano et al., arXiv:1205.3005)."}, "notes": ["The bands, and so the gap, were made self-consistent with spin–orbit coupling, with no atom moved.", "The crystal has an inversion, which with time reversal keeps every level twofold, so no band's spins are split.", "Coordinates of k are in the reciprocal axes of the conventional cell.", "The remaining notes are on the crystal's structure and ground state.", "The gap of a halide in r²SCAN+rVV10 is typically 25 to 35% too narrow, by our tests."], "caution": "The crystal's structure or ground state is in some doubt; see the notes after the results.", "values": {"r²SCAN_gap_without_the_coupling_eV": 5.79, "r²SCAN_gap_with_the_coupling_eV": 5.78, "valence_top_at": "Γ", "conduction_bottom_at": "zone-boundary point k = (1, 0, 0)", "valence_spin_splitting_meV": 0, "valence_spin_splitting_coefficient_α_eV_Å": 0, "conduction_spin_splitting_meV": 0, "conduction_spin_splitting_coefficient_α_eV_Å": 0}, "structure": {"cell": {"a": 13.408, "b": 3.913, "c": 9.025, "beta": 100.46}, "sites": [["Ca", "4i", 0.331, 0, 0.6785], ["Mg", "2a", 0, 0, 0], ["Cl", "4i", 0.0259, 0, 0.2797], ["Cl", "4i", 0.3107, 0, 0.3704], ["Cl", "4i", 0.3731, 0, 0.9854]], "relaxed_in": "r²SCAN+rVV10", "starting_structure": "a calculated one from the Alexandria database"}, "ground_state": {"method": "r²SCAN+rVV10", "program": "dft", "energy_above_hull_meV_per_atom": 41, "magnetic_order": "none"}, "notes_on_the_results": {"notes": ["Without the coupling, neither edge is a threefold level that lies clear of the other bands, so no split-off energy is given.", "The remaining notes are on the crystal's structure and ground state.", "Started from a learned potential's guess instead, DFT relaxes the crystal into another form, with space group C2/m and 25.58 Å³ per atom, which is 4 meV per atom lower."]}, "run_times": {"this_property": ["r²SCAN single point, 2 runs (9 atoms): 8 s (48 k-points) and 21 s (180 k-points) on 4 vCPUs (Intel Xeon).", "r²SCAN single point with band energies, 2 runs (9 atoms, 48 k-points): 13 s (bands at 21 k-points) and 29 s (bands at 89 k-points) on 4 vCPUs (Intel Xeon).", "r²SCAN+SOC single point with band energies (9 atoms, 48 k-points, with a search for the band edges over many further k-points): 12 s on 16 vCPUs (Intel Xeon).", "Together these used 7.9 vCPU-minutes."]}}